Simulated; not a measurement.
{"formula": "NpMoO4(OH)2", "space_group": "P-1", "property": "refractive index and optical absorption", "method": {"name": "r²SCAN by independent particles, moved to HSE06's gap, without excitons, local fields, phonons or spin–orbit coupling", "program": "dft", "known_error": "We have no test on magnets, and in our tests on 54 other crystals with direct gaps over 1.2 eV, it missed the refractive index measured below the gap by 3% on average."}, "notes": ["Spin–orbit coupling, which is left out, splits a partly filled f shell, and may change the gap and this spectrum markedly.", "The onsets share the error of HSE06's gap. We have no test on such magnets, and in our tests on four magnetic dioxides of actinides HSE06 missed the measured gap by 0.3 eV on average.", "Coordinates of k are in the reciprocal axes of the conventional cell.", "The remaining notes are on the crystal's structure and ground state.", "A partly filled 5f shell has several states in r²SCAN, and a calculation can end in one that is up to 0.1 eV per atom above the lowest, with another gap and another ranking of the magnetic orders.", "The ground state's moments on neptunium are the spins alone, without the orbital moments that spin–orbit coupling brings. The real moments on neptunium, and their order, may be quite different, or they may vanish.", "r²SCAN puts the filled 5f levels of neptunium too high and the empty ones too low, so the real gap may be much wider than r²SCAN's, as it was by 1.5 to 2 eV in our tests of three dioxides.", "With spin–orbit coupling a gap in r²SCAN is usually too narrow, so it needn't be nearer the real one than the gap without.", "r²SCAN can choose the wrong magnetic order, or give one to a crystal that really has none."], "caution": "Some of these results are doubtful; see the notes after them.", "values": {"refractive_index_at_long_wavelengths": 2.5, "electronic_permittivity": 6.24, "refractive_index_at_589_nm": 3.3, "refractive_index_at_589_nm_by_polarisation": {"at 33° from b": 2.34, "at 11° from a": 3.53, "at 52° from c": 3.85}, "birefringence_at_long_wavelengths": 0.695, "birefringence_at_589_nm": 1.515, "abbe_number": null, "onset_of_direct_absorption_at_1_per_μm_eV": 2.0, "onset_above_band_gap_eV": 0.0, "onset_of_direct_absorption_at_10_per_μm_eV": 2.15, "direct_absorption_at_589_nm_per_μm": 7.1, "efficiency_of_an_ideal_solar_cell_0.5_μm_thick_by_direct_absorption_percent": 22.6}, "structure": {"cell": {"a": 4.999, "b": 5.044, "c": 5.642, "alpha": 64.67, "beta": 67.26, "gamma": 63.9}, "sites": [["Np", "1a", 0, 0, 0], ["Mo", "1h", 0.5, 0.5, 0.5], ["O", "2i", 0.1465, 0.4102, 0.7311], ["O", "2i", 0.2633, 0.8671, 0.2824], ["O", "2i", 0.4496, 0.7389, 0.735], ["H", "2i", 0.3733, 0.2076, 0.2918]], "relaxed_in": "r²SCAN", "starting_structure": "a calculated one from the Alexandria database"}, "ground_state": {"method": "r²SCAN", "program": "dft", "energy_above_hull_meV_per_atom": 111, "magnetic_order": "ferromagnetic", "kind_of_order_is_decided_in_this_method": false}, "notes_on_the_results": {"notes": ["Every transition is moved up by 1.38 eV, which makes the least direct gap 2.00 eV, as in HSE06. That is also its band gap.", "The transition across r²SCAN's least direct gap, at the zone-boundary point k = (0.5, 0.5, 0), is weak: its Kane energy 2|p|²/m is 0.43 eV, as a mean over polarisations. The first transition at that point whose mean Kane energy is 1 eV or more lies 2.82 eV higher.", "Some polarisation reaches 1 per μm at 2.00 eV, and at 2.11 eV all of them do, a spread of 0.11 eV. The first polarisation lies at 28° from a and the last at 19° from b, 87° apart.", "Up to 9 eV, the mean ε₂, smoothed by 0.1 eV, has peaks of 6.7 at 2.6 eV and 9.4 at 5.3 eV.", "Light of 589 nm lies above the direct gap, so the index there is the real part of a complex one, which we haven't tested and which can change fast with the wavelength. The mean index doesn't rise from 656 nm to 486, where it is 2.93 and 2.86, so it has no Abbe number.", "Sunlight (AM1.5G) offers 14.6 mA/cm² above the band gap of 2.00 eV, of which a film 500 nm thick on a mirror, with no reflection at its front, absorbs 14.4. With only the radiative loss of a perfect absorber with that gap, a film's efficiency would be 22.6%. That is as uncertain as the absorption near the edge.", "The shift exceeds the gap that it corrects, so the strength of the absorption near the edge is uncertain. Where that absorption is strong, the index is uncertain too, even at long wavelengths. In a magnet one shift for all transitions is crude, and those within an ion's own shell, which colour many such crystals, are missing. With Np, spin–orbit coupling could lower the edge by anything from almost nothing to about 1.2 eV, and no value from this spectrum is corrected for that. If p, d or f levels of Np form a band edge, spin–orbit coupling mixes them, which can brighten a weak or forbidden transition, though not one that parity forbids, and can shrink the spread between polarisations. r²SCAN misplaces the f levels of Np, so the transitions from or to them are unreliable.", "The remaining notes are on the crystal's structure and ground state.", "The magnetic order is undecided, since the lowest states are too close to rank with confidence.", "The gap depends on the order: in r²SCAN and on the same k-points, another state, with opposed spins and no net moment, has a gap that is 0.18 eV wider."]}, "run_times": {"this_property": ["HSE06 single point with band energies, 2 runs (10 atoms, 72 k-points, bands at 7 k-points, spin-polarised): 2.5 to 5.1 min each on 16 vCPUs.", "PBEsol+U single point, 2 runs (10 atoms, 3×3×3 k-mesh, spin-polarised): 10 to 65 s each on 4 vCPUs (Intel Xeon).", "PBEsol+U search for the lowest filling of the orbitals (10 atoms, 3×3×3 k-mesh, spin-polarised, light settings): 1.8 min on 4 vCPUs (Intel Xeon).", "r²SCAN single point with independent-particle optics, 2 runs (10 atoms, 384 k-points, spin-polarised): 4.0 min (1 k-point for the optics, 30 empty bands) and 9.7 min (44 empty bands, k·p interpolation between the k-points) on 16 vCPUs (Intel Xeon).", "Together these used 5.9 vCPU-hours."]}}